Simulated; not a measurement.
{"step": "Si• + NH₃ → Si–NH₂ + H", "site": "a dangling bond on Si, backed by three O", "place": "3.6 Å into the amorphous SiO₂ from interface 2, strained Si₀.₅Ge₀.₅(001) under SiO₂", "stack": "SiO₂ on strained Si₀.₅Ge₀.₅(001)", "series": ["a molecule that passivates one dangling bond and frees an H atom (at H113, a dangling bond on Si, backed by three O) in a stack of SiO₂ on strained Si₀.₅Ge₀.₅(001), by the molecule", "the step X• + NH₃ → X–NH₂ + H (X is the site's own atom), at the dangling bonds in a stack of SiO₂ on strained Si₀.₅Ge₀.₅(001)", "X• + NH₃ → X–NH₂ + H (X is the site's own atom), at the dangling bond that H113 leaves in a stack of SiO₂ on Si(001) (model 3), and in stacks of the same bonding, by the channel's share of Ge"], "model": "The clean cell has 208 atoms and is 10.9 × 10.9 Å in the plane. It repeats 18 Å of Si₀.₅Ge₀.₅ and 12 Å of amorphous SiO₂, with no vacuum. In the plane the Si₀.₅Ge₀.₅ has r²SCAN's lattice constant of Si (a = 5.444 Å). The alloy is ordered, but its atoms that bond to the film's anions are all Si, and so are those that bear H. Its band edges are those of a 16-atom cell, which in r²SCAN lay within 0.06 eV (about 10% of the gap) of the mean of six random 64-atom ones. The film is one small, fully bonded network of about 2.2 g/cm³, which stands in for the glass. The channel's atoms with one, two and three bonds to O number 2, 5 and 2 at interface 1, and 2, 5 and 0 at interface 2. The cell has the bonds of a model of SiO₂ on Si(001). That is one of 48 networks that were annealed by switching bonds under a model of springs, with six H atoms on chosen sorts of site. The learned potential PET-MAD relaxed the lowest, and r²SCAN chose among eight for a low energy, a clean gap, a small field in the channel and a usual density. The cell was aged until 47 anneals and pushes with PET-MAD proposed nothing that r²SCAN put 0.01 eV lower. r²SCAN then relaxed its atoms and its period. A real interface has many local structures, and this is only one. The disorder of so small a cell leaves a built-in field of about 0.5 V/nm in the film, in HSE06, which shifts its levels with depth.", "method": "Plane-wave PAW DFT in our DFT code, with waves that fade out about a cutoff of 510 eV and end at 561, the one k-point (¼, ¼, ¼) and 0.01 eV of Gaussian smearing. A model of springs sketched routes for this step, with its possible partners and the sides from which they meet. PET-MAD and another learned potential followed those, and proposed 8 routes. The meta-GGA r²SCAN took a single point at each one's top, and relaxed the ends of each, with all atoms free in a fixed lattice. It ran a climbing-image nudged elastic band of five inner images on 3 of them, and the one with about the lowest top is given, with a preference for the named bonds and for low ends. The screened hybrid HSE06 then relaxed that route's ends and band again. The values in the double range-separated hybrid HISS and the long-range corrected hybrid LC-ωPBE are single points on HSE06's structures. The values in r²SCAN+rVV10 and the GGA RPBE are single points on r²SCAN's structures. The periodic images of each stage's fitted dipole are removed by this study's own model of layered dielectrics. Every functional's start, top and end were solved with a search for lower electronic states. This is one step at one site of one model, and another mechanism can be lower. The energies have no vibrations, tunnelling or temperature.", "known_errors": "Against 10 measured activation energies of H₂'s reaction with dangling bonds and of the H's loss, with zero-point terms, HSE06 was 0.35 eV off on average (16% of their size). That missed our marks, but beat predicting no change between like cases. The others' mean misses were: HISS 0.36 eV (17%), r²SCAN 0.39 eV (18%). At the Si and Ge of a channel, its barriers counted from H₂ in the gas were on average 0.33 eV too low (21%), and its energies to free an H atom 0.48 eV too high (18%). Some of the measured barriers count from H₂ dissolved in the oxide, which could move that first error by 0.1 eV (6%) either way. Those are all in Si, SiGe, SiC or SiO₂, and no other material's, passivant's or step's energy was checked. In 162 cases drawn at random, a wider search from another seed found a top over 0.1 eV lower in r²SCAN for 11, by up to 1.05 eV (65% of its barrier). In 124 cases, VASP's r²SCAN barrier on the same structures differed by 0.01 eV on average (0.9%). A site alone was relaxed once from the clean stack's structure, with no search for lower forms. ", "notes": ["In HSE06 and r²SCAN the step between the relaxed ends differs from its name, as Si112–N209 is bonded at both ends.", "In HSE06 and r²SCAN the program warned that an end may lie above its minimum, which would make the barrier from it too low.", "In HSE06 the path passes a well of at least 0.22 eV, so it is more than one step, and only one of its tops was climbed.", "In r²SCAN the path passes a well of at least 0.26 eV, so it is more than one step, and only one of its tops was climbed.", "In r²SCAN another route's end, with the products placed otherwise, lies 1.27 eV under this one's, so the barrier from there is that much higher.", "In HSE06, HISS, r²SCAN, r²SCAN+rVV10 and RPBE the start has an electron in the stack's own bands, or on atoms further from the site. Its energy then may depend on this thin cell, so no barrier or reaction energy uses it.", "In LC-ωPBE the start has spin or a change of bonds elsewhere in the stack. Its energy then depends on this thin cell, so no barrier or reaction energy uses it.", "In RPBE the top's final energy lies 0.02 eV under an end's, which stands for it."], "conventions": "The reaction energy is the end's less the start's. Each is this route's own local minimum, with the reactants or the products side by side, and their lowest form can lie well under it. Atoms keep their numbers in the clean stack, but for added ones and the site's own H, which follow those, and z runs across the layers. Each near atom is given in one periodic image, so a bond may cross the cell's edge. An IAO charge is an atom's charge in our DFT code's intrinsic atomic orbitals.", "bonds_in_HSE06": {"broken": ["N209–H212"]}, "reverse_barrier_eV": {"HSE06": 0.19, "HISS": 0.36, "LC-ωPBE": 0.38, "r²SCAN": 0.11, "r²SCAN+rVV10": 0.1, "RPBE": 0.0}, "eV over the neutral dangling bond alone and NH₃ in the gas": {"top": {"HSE06": 0.17, "HISS": 0.2, "LC-ωPBE": 0.3, "r²SCAN": -0.09, "r²SCAN+rVV10": -0.32, "RPBE": 0.5}, "end": {"HSE06": -0.02, "HISS": -0.16, "LC-ωPBE": -0.08, "r²SCAN": -0.2, "r²SCAN+rVV10": -0.42, "RPBE": 0.5}}, "paths": {"HSE06": {"distance_along_it_angstrom": [0.0, 1.45, 2.43, 3.65, 5.18, 6.65, 8.97], "uncorrected_energy_eV": [0.0, 0.25, 0.04, 1.42, 1.25, 1.21, 1.23], "lengths_angstrom": {"Si112–N209": [1.86, 1.86, 1.86, 1.77, 1.69, 1.68, 1.68], "N209–H212": [1.02, 1.02, 1.02, 1.38, 2.64, 2.91, 2.81]}}, "r²SCAN": {"distance_along_it_angstrom": [0.0, 1.28, 2.54, 3.81, 5.1, 6.21, 8.09], "uncorrected_energy_eV": [0.0, 0.3, 0.04, 1.26, 1.21, 1.19, 1.15], "lengths_angstrom": {"Si112–N209": [1.86, 1.86, 1.86, 1.76, 1.7, 1.69, 1.69], "N209–H212": [1.02, 1.02, 1.02, 1.42, 2.28, 2.61, 2.53]}}}, "hydrogen's_vibrations_in_r²SCAN": {"moving_atoms_with_all_others_held": ["H212"], "harmonic_modes_per_cm": {"start": [1103, 1180, 3332], "top": ["1324i", 661, 729], "end": [143, 251, 398]}, "zero_point_energy_to_add_eV": {"barrier": {"H": -0.262, "D": -0.185}, "reverse_barrier": {"H": 0.037, "D": 0.026}, "reaction_energy": {"H": -0.299, "D": -0.211}}}, "rates": {"about": "Estimates as (kT/h) exp(−barrier/kT), with any zero-point term above, and with no entropy or tunnelling. They are for atoms that already lie as at that end, so the supply of a reactant isn't in them. A barrier under 0.15 eV has none, nor has a path with no top between its ends, or an end that is held or that lies over a dip. The isotope ratio is from the harmonic partition functions of the modes above. An error of 0.1 eV is a factor of 18 at 125 °C, and of 6 at 400 °C.", "reverse at 125 °C": {"log10_per_second": {"HSE06": 10.0, "HISS": 7.9, "LC-ωPBE": 7.6}, "spread_in_decades": 2.4, "rate_over_that_with_D_for_every_moving_H": 1.2}, "reverse at 400 °C": {"log10_per_second": {"HSE06": 11.4, "HISS": 10.2, "LC-ωPBE": 10.0}, "spread_in_decades": 1.4, "rate_over_that_with_D_for_every_moving_H": 1.3}}, "electrons_in_HSE06": {"gap of Si₀.₅Ge₀.₅, eV": 0.74, "start": {"iao_charges": {"N209": -0.76, "H210": 0.36, "H211": 0.36, "H212": 0.38, "Si112": 1.83}, "hirshfeld_spins": {"Si8": 0.03, "Si16": 0.03, "Si7": 0.02, "Si23": 0.02}}, "top": {"iao_charges": {"N209": -0.84, "H210": 0.34, "H211": 0.34, "H212": -0.03, "Si112": 1.8}, "hirshfeld_spins": {"H212": 0.35, "N209": 0.18, "H115": 0.11}, "localised orbitals over the valence edge of Si₀.₅Ge₀.₅": [{"eV": 1.08, "spin": "up", "filling": 1.0, "largest_shares": {"H212": 0.39, "N209": 0.16, "H115": 0.12}}]}, "end": {"iao_charges": {"N209": -1.0, "H210": 0.33, "H211": 0.32, "H212": 0.0, "Si112": 1.78}, "hirshfeld_spins": {"H212": 0.81}, "localised orbitals over the valence edge of Si₀.₅Ge₀.₅": [{"eV": -2.78, "spin": "down", "filling": 1.0, "largest_shares": {"N209": 0.59}}, {"eV": -2.34, "spin": "up", "filling": 1.0, "largest_shares": {"H212": 0.34, "N209": 0.3}}]}}, "ends_in_HSE06": {"start": [{"atom": "N209", "bonds_angstrom": {"H212": 1.021, "H210": 1.024, "H211": 1.029, "Si112": 1.858}, "bond_angles_degrees": [106.7, 107.6, 107.9, 109.3, 111.3, 113.8]}, {"atom": "H210", "bonds_angstrom": {"N209": 1.024}}, {"atom": "H211", "bonds_angstrom": {"N209": 1.029}}, {"atom": "H212", "bonds_angstrom": {"N209": 1.021}}, {"atom": "Si112", "bonds_angstrom": {"O199": 1.579, "O195": 1.585, "O151": 1.602, "N209": 1.858}, "bond_angles_degrees": [102.3, 103.7, 104.1, 110.5, 115.3, 118.6]}], "end": [{"atom": "N209", "bonds_angstrom": {"H210": 1.005, "H211": 1.006, "Si112": 1.681}, "bond_angles_degrees": [112.1, 121.4, 121.6]}, {"atom": "H210", "bonds_angstrom": {"N209": 1.005}}, {"atom": "H211", "bonds_angstrom": {"N209": 1.006}}, {"atom": "H212", "bonds_angstrom": {}}, {"atom": "Si112", "bonds_angstrom": {"O195": 1.617, "O199": 1.623, "O151": 1.646, "N209": 1.681}, "bond_angles_degrees": [103.7, 108.0, 109.3, 109.9, 111.7, 114.3]}]}, "near_atoms_in_HSE06_angstrom": {"start": {"H212": [0.21, -0.22, 0.35], "N209": [0.72, -0.63, 1.13], "H210": [1.64, -0.94, 0.79], "H211": [0.89, 0.14, 1.81], "H115": [-0.29, 2.78, -0.78], "Si112": [-0.18, -2.08, 1.86], "O114": [-0.63, 2.23, -1.49], "O195": [-0.86, -2.73, 0.58], "O162": [-1.47, 2.11, 1.55], "O145": [-1.52, -2.27, -1.88], "O199": [-1.18, -1.42, 2.89], "O178": [0.91, 2.04, 2.65], "Si142": [-0.22, 3.03, 2.03], "Si121": [-1.63, -3.36, -0.7], "Si136": [-2.99, 1.7, 2.01], "O151": [0.98, -3.03, 2.42], "O150": [-3.82, 0.92, 0.86], "O143": [3.13, -2.53, 1.13], "O192": [-1.6, -0.67, -3.9], "Si134": [-2.26, -2.01, -3.29], "Si129": [-2.16, -0.64, 3.98], "O202": [3.11, 0.88, 3.11], "Si133": [2.35, 2.29, 3.4], "O149": [-4.43, 0.37, -1.57], "Si130": [2.31, -3.77, 1.81], "O163": [4.91, -0.61, 0.34], "Si140": [4.62, -1.86, 1.33], "O164": [1.81, -4.84, 0.7], "Si120": [3.9, -0.31, 3.92], "O170": [4.66, -1.26, 2.83]}, "top, those over 0.1 Å from the start": {"H212": [0.0, 0.0, 0.0], "N209": [0.63, -0.62, 1.06], "H210": [1.53, -0.85, 0.63], "H211": [0.79, 0.16, 1.69], "H115": [-0.53, 1.46, -1.09], "O114": [-0.73, 2.36, -1.45], "O195": [-0.91, -2.8, 0.63], "O164": [1.91, -4.8, 0.61]}, "end, those over 0.1 Å from the start": {"H212": [-1.67, 0.03, -0.55], "N209": [0.53, -0.63, 1.08], "H210": [1.04, -0.68, 0.21], "H211": [0.81, 0.16, 1.62], "Si112": [-0.14, -2.0, 1.78], "O114": [-0.75, 2.32, -1.56], "O195": [-0.89, -2.87, 0.65], "O199": [-1.17, -1.51, 2.94], "O143": [3.17, -2.62, 1.09]}}, "other_routes_in_r²SCAN": ["Its top lies 0.18 eV over the given one's, and in it Si112–N209 doesn't change as named.", "Its top lies 0.18 eV over the given one's, and in it Si112–N209 doesn't change as named."], "run_times": ["r²SCAN relaxation in our DFT code (208 atoms): 57 s on 16 vCPUs (AMD EPYC).", "r²SCAN single point with a search for lower states in our DFT code, 5 runs (207 to 211 atoms): 113 to 612 s each on 16 vCPUs (AMD EPYC, Intel Xeon).", "sketches of the reaction's routes from a model of springs: 5 s on 2 vCPUs (AMD EPYC).", "searches for saddles and their ends with a learned potential, and not DFT (211 atoms): 229 s on one shared H100.", "r²SCAN single point in our DFT code, 8 runs (211 atoms): 89 to 301 s each on 16 vCPUs (AMD EPYC, AMD EPYC 9755, Intel Xeon, Intel Xeon 6975P-C).", "r²SCAN relaxation of a reaction's end in our DFT code, 17 runs (207 to 211 atoms): 144 to 1,551 s each on 16 vCPUs (AMD EPYC, AMD EPYC 9755, Intel Xeon).", "search of the reaction's routes with the learned potential PET-MAD (211 atoms): 678 s on 16 vCPUs (Intel Xeon).", "r²SCAN elastic band in our DFT code, 3 runs (211 atoms): 2,615 to 5,309 s each on 32 vCPUs (AMD EPYC, Intel Xeon).", "HSE06 relaxation in our DFT code (208 atoms): 292 s on 16 vCPUs (AMD EPYC).", "HSE06 single point with a search for lower states in our DFT code, 2 runs (207 to 208 atoms): 31 to 32 s each on one H200.", "HSE06 relaxation of a reaction's end in our DFT code, 2 runs (211 atoms): 26 s each on one H100.", "HSE06 elastic band in our DFT code (211 atoms): 497 s on one H100.", "HSE06 single point with a search for lower states in our DFT code, 3 runs (211 atoms): 36 to 80 s each on one H100.", "HSE06 relaxation of a reaction's end in our DFT code (207 atoms): 20 s on one H200.", "HISS single point with a search for lower states in our DFT code, 4 runs (208 to 211 atoms): 47 to 84 s each on one H100.", "HISS single point with a search for lower states in our DFT code (207 atoms): 45 s on one H200.", "RPBE single point with a search for lower states in our DFT code, 5 runs (207 to 211 atoms): 84 to 333 s each on 16 vCPUs (AMD EPYC).", "r²SCAN+rVV10 single point with a search for lower states in our DFT code, 5 runs (207 to 211 atoms): 103 to 540 s each on 16 vCPUs (AMD EPYC, Intel Xeon).", "LC-ωPBE single point with a search for lower states in our DFT code, 3 runs (211 atoms): 69 to 102 s each on one H100.", "LC-ωPBE single point with a search for lower states in our DFT code, 2 runs (207 to 208 atoms): 62 to 71 s each on one H200.", "r²SCAN displacements of hydrogen in our DFT code, 3 runs (211 atoms): 286 to 635 s each on 16 vCPUs (AMD EPYC, Intel Xeon)."]}